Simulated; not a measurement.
{"formula": "Pd6Zn2As", "space_group": "P4_2/mnm", "property": "relaxed structure and formation energy", "method": {"name": "r²SCAN", "program": "dft", "known_error": "On alloys and other crystals with few anions or none in our tests, it missed measured formation enthalpies by 0.05 eV per atom and volumes by 1.5% on average. Its competing phases and elements may have used any of our builds. Put on one zero, their energies agreed within 0.13 meV per atom in nine of ten, but about one magnetic run in fifty ended in another state."}, "notes": ["A learned potential took the relaxation's first steps, and DFT finished it. No distortion of lower symmetry was looked for, except any that an order of spins or orbitals brings, so the crystal may be unstable against one.", "The hull is built from a list of measured and predicted phases of these elements, in the same method. Most of those were relaxed by a learned potential and then loosely by DFT, which in a few left the potential's cell as it was.", "In our tests the cohesive energies of 22 transition metals missed by 0.4 eV per atom on average, and a compound carries its elements' errors in proportion.", "The states at the Fermi level are averaged over about 0.1 eV.", "A label such as Pd1 counts that element's sites, in the structure's order.", "The formation energy is relative to fcc Pd (ferromagnetic in r²SCAN, unlike the real metal; the moments lower that metal by about 10 meV per Pd atom), hcp Zn and black As (not its usual form).", "Our list of phases has no other structure of this formula, so none was compared."], "values": {"formation_energy_eV_per_atom": -0.398, "energy_above_hull_meV_per_atom": 67, "cohesive_energy_eV_per_atom": 3.78, "band_gap_eV": 0.0, "states_at_fermi_level_per_eV_per_atom": 0.38, "unenhanced_sommerfeld_coefficient_mJ_per_K2_per_mol_of_atoms": 0.89, "density_g_per_cm3": 10.67, "volume_Å3_per_atom": 14.6, "magnetic_order": "none", "dimensions_of_bonding": 3, "is_polar": false, "nearest_neighbours_Å": {"Pd–As": 2.51, "Pd–Zn": 2.56}, "neighbours": {"Pd1": "2 As at 2.51 Å, 4 Zn (2 at 2.72 and 2 at 2.81 Å) and 7 Pd (2 at 2.81, 1 at 2.85 and 4 at 2.86 Å)", "Pd2": "3 Zn (1 at 2.56 and 2 at 2.68 Å), 1 As at 2.57 Å and 8 Pd at 2.81 to 2.90 Å", "Zn": "10 Pd at 2.56 to 2.81 Å", "As": "8 Pd (4 at 2.51 and 4 at 2.57 Å) [AsPd₈ cube]"}, "lowest_mixture_of_other_formulas": [{"formula": "Pd5ZnAs", "space_group": "P4/mmm", "share_of_atoms": 0.778, "formation_energy_eV_per_atom": -0.427, "structure_is_by_analogy": true}, {"formula": "PdZn", "space_group": "P4/mmm", "share_of_atoms": 0.222, "formation_energy_eV_per_atom": -0.596, "structure_is_from": "the Materials Project"}], "energy_above_that_mixture_meV_per_atom": 67}, "structure": {"cell": {"a": 7.974, "c": 4.134}, "sites": [["Pd", "4f", 0.3736, 0.3736, 0], ["Pd", "8i", 0.0254, 0.3217, 0], ["Zn", "4g", 0.2951, 0.7049, 0], ["As", "2a", 0, 0, 0]], "relaxed_in": "r²SCAN", "before_relaxation": {"source": "a calculated one from the Alexandria database", "space_group": "P4_2/mnm", "cell": {"a": 8.056, "c": 4.171}, "sites": [["Pd", "4f", 0.3732, 0.3732, 0], ["Pd", "8i", 0.0249, 0.3224, 0], ["Zn", "4g", 0.2957, 0.7043, 0], ["As", "2a", 0, 0, 0]]}}, "notes_on_the_results": {"notes": ["No lower state came from starting with parallel spins."]}, "run_times": {"relaxation_and_ground_state": ["The learned potential PET-MAD, first guess at the structure, which DFT may not use (18 atoms): 17 s on 4 vCPUs (AMD EPYC).", "r²SCAN single point, 3 runs (18 atoms): from 35 s (32 k-points, spin-polarised) to 48 s (350 k-points) on 4 vCPUs (Intel Xeon), summing to 2.0 min.", "r²SCAN single point, 2 runs (18 atoms, 160 k-points, spin-polarised, light settings): 15 to 16 s each on 16 vCPUs (Intel Xeon).", "r²SCAN relaxation (18 atoms, 160 k-points, 5 steps): 31 s on 16 vCPUs (Intel Xeon).", "r²SCAN single point with band energies (18 atoms, 160 k-points, bands at 108 k-points): 34 s on 16 vCPUs (Intel Xeon).", "Together these used 35 vCPU-minutes."]}}